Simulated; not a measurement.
{"formula": "Sc4Cu2In5", "space_group": "P2/m", "property": "optical response and colour of a metal", "method": {"name": "r²SCAN", "program": "dft", "known_error": "In our tests on 21 metals, its reflectance near 633 nm missed the measured one by 4 percentage points in the median, but by 19 to 28 in copper, TiN and AuAl₂, and in an earlier test by 38 in VN."}, "notes": ["The spectrum is that of independent particles, without local fields or spin–orbit coupling. The free electrons' damping isn't calculated, but taken as 0.1 eV. The transitions between bands are smeared by 0.1 eV, and their lifetimes, which would smooth peaks and dips, are left out.", "A reflectance is a flat surface's at normal incidence, and the colour is that of its mirror reflection in daylight. They and ε are means over polarisations. The film is free-standing and has that mean ε, and the sunlight is AM1.5G. The sphere is far smaller than the wavelength, and a value for a range is a mean over photon energy. The dip is the lowest clear local minimum from 390 to 750 nm, and its place is only rough.", "The lowest plasmon is taken as the first energy at which ε₁ rises through zero with an ε₂ under 2, or under 5 if that zero is sharp. The strongest peak of energy loss can lie far higher. Over 8 eV ε₁ often grazes zero, so the plasmon can be many eV wide, and another zero could have counted. Its energy hasn't been tested against measurement."], "structure": {"cell": {"a": 7.44, "b": 3.376, "c": 9.12, "beta": 94.37}, "sites": [["Sc", "2m", 0.2865, 0, 0.5671], ["Sc", "2m", 0.3087, 0, 0.149], ["Cu", "2n", 0.4269, 0.5, 0.3713], ["In", "1b", 0, 0.5, 0], ["In", "2n", 0.0454, 0.5, 0.3342], ["In", "2n", 0.3488, 0.5, 0.8577]], "relaxed_in": "r²SCAN", "starting_structure": "a calculated one from the Open Quantum Materials Database"}, "values": {"unscreened_plasma_energy_of_free_electrons_eV": 3.91, "least_unscreened_plasma_energy_over_polarisations_eV": 2.77, "polarisation_of_plasmon_and_onset": "in the direction in which the crystal conducts best", "lowest_plasmon_eV": 12.79, "interband_onset_eV": null, "reflectance_percent": {"450 nm": 46, "550 nm": 52, "633 nm": 55, "650 nm": 56}, "permittivity_at_633_nm": {"ε1": -3.0, "ε2": 17}, "dip_in_reflectance": {"wavelength_nm": 430, "reflectance_percent": 46}, "interband_ε2": {"0.5 eV": 75, "0.75 eV": 49, "1 eV": 34, "1.25 eV": 24, "1.5 eV": 21, "2 eV": 16, "3 eV": 14, "5 eV": 7.9}, "plasmonic_quality_−ε1/ε2_at_633_nm": 0.17, "colour_CIELAB": {"L*": 77, "a*": 0, "b*": 5, "C*": 5}, "sunlight_absorbed_by_an_opaque_piece_percent": 40, "daylight_through_a_10_nm_film_percent": 28, "width_of_hyperbolic_range_eV": 0.0, "absorption_of_a_small_sphere_in_water_um2_per_um3": {"400 to 700 nm": 17, "700 to 1350 nm": 5.9}, "mean_interband_ε2_from_800_to_2500_nm": 37}, "ground_state": {"method": "r²SCAN", "program": "dft", "energy_above_hull_meV_per_atom": 20, "magnetic_order": "none"}, "notes_on_the_results": {"notes": ["The free electrons' plasma energy is 3.91 eV (5.2 along b, 3.4 at 27° from a and 2.8 at 22° from c). The plasmon is given for light polarised in the direction in which the crystal conducts best. That polarisation's ε₁ first rises through zero at 2.35 eV, but with an ε₂ of 11 that is too damped to count as a plasmon. The lowest zero that is sharp, or has little loss, is the plasmon at 12.79 eV.", "For light polarised in the direction in which the crystal conducts best, the ε₂ of the transitions between bands is already over 1 at 0.3 eV, the lowest energy that is looked at, so no onset is given. A clear window, in which it stays under 1 just above the plasmon, is looked for only where the plasmon lies under 5 eV.", "At 633 nm, depending on the polarisation, the reflectance runs from 52 to 59%, a contrast of 7 points.", "The absorption of a small sphere of it in water has no strong, clear peak between 0.5 and 5 eV, but rises to 69 μm² per μm³ by 5 eV. The sphere's plasmon needs ε₁ near −3.5 and a small ε₂.", "From 2.36 eV to 3.35 eV, ε₁ is negative for one polarisation and positive for another, and that is the widest of several such stretches. But to count as hyperbolic it has to be larger in size than ε₂ in both, and no such range is 0.05 eV wide. Within that stretch it comes nearest at 2.58 eV, where ε is −3.4 + 13i along c and 2.9 + 11i along b."]}, "run_times": {"this_property": ["r²SCAN single point with independent-particle optics (11 atoms, 270 k-points, 162 bands, k·p interpolation between the k-points): 51 s on 16 vCPUs (AMD EPYC)."]}}